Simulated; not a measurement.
{"formula": "Y4Si2O7S3", "space_group": "I4_1/amd", "property": "surface energy and band edges", "of": {"face": "(1 0 1)", "termination": "half a plane of S, with Si at 0.26 Å beneath it as cut"}, "method": {"name": "r²SCAN on a slab, with HSE06 for the band edges that are marked so", "program": "dft", "known_error": "In our tests on ten faces, ionisation energies were on average 0.4 eV off in HSE06 and 0.8 in r²SCAN, and up to 1.1 and 1.7 too low (MgO), and seven faces' affinities 0.3 and 0.4 eV off on average, and up to 0.9 and 1.2; the surface energy is untested."}, "notes": ["The cut leaves half of one plane on each side, and a face that ends in a whole plane can have very different values.", "The cut breaks 11.5 Y–S (2.77 to 3.34 Å), 3.8 Y–O (2.53 Å) and 1.9 Si–O (1.64 Å) bonds per nm², for the two new faces together.", "The slab is bare and stoichiometric. A learned potential (PET-OMat) chose its cut and starting positions, from which r²SCAN relaxed it, with its middle held. A reconstruction may have been missed.", "The remaining notes are on the crystal's structure and ground state.", "The gap in r²SCAN is typically 20 to 30% too narrow, by our tests."], "values": {"surface_energy_J_per_m2": 0.96, "ionisation_energy_eV": 5.75, "electron_affinity_eV": 2.78, "ionisation_energy_hse06_eV": 6.13, "electron_affinity_hse06_eV": 2.61, "gap_at_face_eV": 2.97, "tensile_surface_stress_averaged_over_directions_N_per_m": 0.8, "outer_atoms_move_out_from_slab_middle_A": {"S": -0.12}}, "structure": {"origin_choice": 2, "cell": {"a": 11.674, "c": 13.638}, "sites": [["Y", "16g", 0.1718, 0.4218, 0.875], ["Y", "16h", 0, 0.0136, 0.3409], ["Si", "16h", 0, 0.1249, 0.0961], ["O", "8e", 0, 0.25, 0.1482], ["O", "16h", 0, 0.0178, 0.1738], ["O", "32i", 0.1224, 0.1089, 0.0415], ["S", "4a", 0, 0.75, 0.125], ["S", "4b", 0, 0.25, 0.375], ["S", "16f", 0.3535, 0, 0]], "relaxed_in": "r²SCAN", "starting_structure": "a measured one from the Crystallography Open Database", "slab": {"atoms": 192, "thickness_A": 26.6, "surface_cell": {"a": 10.71, "b": 10.71, "gamma": 66.1}}}, "ground_state": {"method": "r²SCAN", "program": "dft", "energy_above_hull_meV_per_atom": 0, "magnetic_order": "none"}, "run_times": {"this_property": ["The learned potential PET-OMat, first guess at the structure, which DFT may not use (64 atoms): 15 s on 4 vCPUs (AMD EPYC).", "The learned potential PET-OMat, screening and relaxations of candidate slabs, 5 runs: from 10 s (at most 128 atoms) to 29 min (at most 200 atoms, 6 faces) on 16 vCPUs, summing to 68 min.", "r²SCAN relaxation in a fixed cell, 7 runs (cell with vacuum): from 59 s (128 atoms, 4 k-points, 7 steps) to 6.0 min (320 atoms, 2 k-points, 9 steps) on 16 vCPUs (AMD EPYC), summing to 18 min.", "r²SCAN single point, 10 runs: from 18 s (64 atoms, 20 k-points) to 8.7 min (320 atoms, 4 k-points, cell with vacuum) on 16 vCPUs, summing to 19 min.", "r²SCAN single point, 2 runs (64 atoms): 25 s (16 k-points) and 33 s (12 k-points) on 4 vCPUs (AMD EPYC).", "r²SCAN single point with band energies, 4 runs: from 10 s (64 atoms, 16 k-points, bands at 1 k-point) to 9.8 min (320 atoms, 4 k-points, bands at 14 k-points, cell with vacuum) on 16 vCPUs, summing to 16 min.", "r²SCAN single point with band energies (64 atoms, 2×2×2 k-mesh, bands at 1 k-point): 24 s on 4 vCPUs (AMD EPYC).", "HSE06 single point with band energies (64 atoms, 16 k-points, bands at 1 k-point): 53 s on 32 vCPUs (AMD EPYC).", "HSE06 single point, 2 runs (128 atoms, 4 k-points, cell with vacuum): 3.9 to 6.3 min each on 16 vCPUs (AMD EPYC).", "Together these used 36 vCPU-hours.", "These runs were for 4 cuts of its faces together."]}}